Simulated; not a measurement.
{"formula": "Ba2NiN2", "space_group": "I4/mmm", "property": "phonon spectrum", "method": {"name": "harmonic phonons by finite displacements in r²SCAN", "program": "The DFT code for the forces and phonopy 4.13 for the interpolation, with our own scripts for the force constants and sums", "known_error": "In our tests of r²SCAN on magnetic insulators, mostly with a U, the highest optical frequency at Γ, without any longitudinal shift, was typically 1% from the measured one and at worst 35% (17 crystals), and the entropy, which lacks the spins' part, up to 22% too low (4)."}, "notes": ["The force constants are from frozen waves at 6 distinct wavevectors, on a superlattice that is at least 8 Å across.", "Its magnetic state has less symmetry than its space group, as has any distortion that comes with it, which can split modes, and where it makes two kinds of one named point, the softer is listed.", "The LO–TO splitting is from Born charges and ε∞ found by perturbation theory with PBEsol+U, on the crystal as relaxed in PBEsol+U, with a U of 6.2 eV on Ni, so the longitudinal modes and the highest frequency are less sure than the rest.", "The optical frequencies at Γ are without the shift of the longitudinal modes.", "On a superlattice under 10 Å across the displacements may be off by 5% or more, since it has few of the long waves on which they rest.", "The sums over the modes are given whether or not the crystal survives to each temperature, and leave out anharmonicity, thermal expansion and the spins' part.", "An instability between the calculated wavevectors could be missed, as could a weak one to a uniform strain.", "The Debye temperature is that of a Debye spectrum with the same mean frequency, and can lie far from the usual one, which rests on the sound waves.", "The dispersion's lines are in the reciprocal axes of the conventional cell, and run from Γ up to the wave that doubles the primitive cell. A point with * is interpolated, which is least sure for the lowest branches, and can make a real mode imaginary. At ζ = 0 the longitudinal modes have their shift for that direction. On a superlattice under 10 Å across, a low mode with * can be off by half or more, as one was in our test of HfVGe. The moments make some equivalent directions unlike. Each line is only one of those, and its indices don't say which.", "Wavevectors q are in the reciprocal axes of the conventional cell.", "The remaining notes are on the crystal's structure and ground state.", "r²SCAN can choose the wrong magnetic order, or give one to a crystal that really has none."], "caution": "The crystal's structure or ground state is in some doubt; see the notes after the results.", "structure": {"cell": {"a": 4.088, "c": 12.814}, "sites": [["Ba", "4e", 0, 0, 0.3541], ["Ni", "2a", 0, 0, 0], ["N", "4e", 0, 0, 0.1356]], "relaxed_in": "r²SCAN", "starting_structure": "a calculated one from the Alexandria database"}, "values": {"has_imaginary_modes": false, "highest_frequency_cm-1": 803, "optical_frequencies_at_gamma_cm-1": [75, 75, 120, 121, 127, 136, 161, 163, 247, 251, 722, 731], "highest_longitudinal_frequency_at_gamma_cm-1": 803, "frequencies_at_zone_boundary_cm-1": {"q = (0, 0, 1)": [38, 38, 56, 57, 100, 118, 121, 122, 149, 156, 159, 255, 258, 744, 783], "q = (1/2, 0, 1/2)": [65, 71, 72, 83, 101, 130, 133, 143, 163, 203, 267, 297, 318, 707, 732], "q = (1/2, 1/2, 0)": [67, 79, 90, 106, 109, 117, 132, 135, 137, 186, 203, 251, 270, 706, 734]}, "dispersion_cm-1": {"(ζ, 0, 0)": {"ζ = 0": [0, 0, 0, 75, 75, 121, 127, 136, 161, 163, 174, 251, 315, 722, 731], "ζ = 1/4*": [39, 46, 74, 84, 92, 115, 127, 137, 172, 184, 237, 258, 321, 715, 728], "ζ = 1/2*": [66, 67, 71, 93, 102, 130, 133, 140, 162, 203, 267, 297, 317, 708, 732], "ζ = 3/4*": [52, 67, 70, 85, 101, 122, 125, 135, 147, 181, 247, 263, 281, 721, 758], "ζ = 1": [38, 38, 56, 57, 100, 118, 121, 122, 149, 156, 159, 255, 258, 744, 783]}, "(ζ, ζ, 0)": {"ζ = 0": [0, 0, 0, 75, 75, 121, 127, 136, 161, 163, 174, 249, 317, 722, 731], "ζ = 1/8*": [27, 40, 58, 78, 85, 120, 130, 134, 170, 188, 191, 255, 317, 718, 730], "ζ = 1/4*": [49, 65, 81, 97, 101, 111, 135, 140, 160, 218, 218, 262, 306, 711, 729], "ζ = 3/8*": [62, 76, 86, 100, 113, 120, 133, 140, 141, 205, 214, 257, 283, 707, 732], "ζ = 1/2": [67, 79, 90, 106, 109, 117, 132, 135, 137, 186, 203, 251, 270, 706, 734]}, "(0, 0, ζ)": {"ζ = 0": [0, 0, 0, 75, 75, 120, 121, 127, 161, 163, 200, 247, 251, 722, 803], "ζ = 1/4*": [11, 11, 32, 73, 73, 121, 121, 125, 160, 163, 195, 248, 252, 724, 801], "ζ = 1/2*": [23, 23, 63, 67, 68, 119, 121, 122, 159, 161, 181, 251, 255, 731, 795], "ζ = 3/4*": [33, 33, 60, 61, 90, 115, 121, 122, 157, 160, 162, 254, 257, 739, 787], "ζ = 1": [38, 38, 56, 57, 100, 118, 121, 122, 149, 156, 159, 255, 258, 744, 783]}}, "density_of_states": {"bin_width_cm-1": 40, "percent_of_modes": [1, 17, 20, 19, 7, 6, 11, 6, 0, 0, 0, 0, 0, 0, 0, 0, 0, 6, 7, 1]}, "mean_frequency_cm-1": 225, "mean_frequency_by_element_cm-1": {"Ba": 92, "Ni": 206, "N": 368}, "debye_temperature_of_the_mean_frequency_K": 432, "widest_gap_cm-1": 379, "branch_groups": [{"branches": 13, "range_cm-1": [0, 327], "kinetic_energy_percent": {"Ba": 46, "N": 33, "Ni": 21}}, {"branches": 2, "range_cm-1": [706, 803], "kinetic_energy_percent": {"N": 85, "Ni": 15}}], "zero_point_energy_meV_per_atom": 41.9, "vibrational_free_energy_meV_per_atom": {"50 K": 41, "100 K": 37, "200 K": 17, "298 K": -12, "600 K": -142, "1000 K": -373}, "vibrational_entropy_J_per_K_mol_atoms": {"50 K": 4.2, "100 K": 12.3, "200 K": 24.5, "298 K": 32.8, "600 K": 48.9, "1000 K": 61.3}, "isochoric_heat_capacity_J_per_K_mol_atoms": {"50 K": 8.1, "100 K": 14.9, "200 K": 19.8, "298 K": 21.8, "600 K": 23.9, "1000 K": 24.6}, "isochoric_specific_heat_at_298_K_J_per_g_K": 0.302, "mean_on_site_force_constant_N_per_m": {"Ba": 76, "Ni": 267, "N": 155}, "rms_displacement_along_one_axis_at_298_K_Å": {"Ba": 0.097, "Ni": 0.092, "N": 0.113}, "rms_displacement_along_one_axis_at_0_K_Å": {"Ba": 0.039, "Ni": 0.045, "N": 0.069}, "rms_displacement_by_axis_at_298_K_Å": {"Ba": {"c": 0.097, "perpendicular to c": 0.096}, "Ni": {"c": 0.093, "perpendicular to c": 0.092}, "N": {"c": 0.099, "perpendicular to c": 0.119}}}, "ground_state": {"method": "r²SCAN", "program": "dft", "energy_above_hull_meV_per_atom": 0, "magnetic_order": "antiferromagnetic", "kind_of_order_is_decided_in_this_method": false}, "notes_on_the_results": {"notes": ["The zone's boundary is listed only where a wave doubles the cell. The softest mode there has 93% of its kinetic energy on Ba, and moves the atoms mostly perpendicular to c. Ba moves furthest.", "The forces are those of its calculated antiferromagnetic order at 0 K.", "The remaining notes are on the crystal's structure and ground state.", "The magnetic order is undecided, since the states that were compared may fill their orbitals differently.", "Without a U, the gap in r²SCAN of a compound with moments on an open d shell can be several times too narrow."]}, "run_times": {"this_property": ["r²SCAN single point, 49 runs (spin-polarised): from 22 s (10 atoms, 128 k-points) to 64 s (20 atoms, 64 k-points) on 16 vCPUs, summing to 23 min.", "PBEsol+U single point, 2 runs (10 atoms, spin-polarised): 9 s (60 k-points) and 22 s (200 k-points) on 4 vCPUs.", "PBEsol+U relaxation (10 atoms, 108 k-points, spin-polarised, 5 steps): 11 s on 16 vCPUs (AMD EPYC).", "PBEsol+U single point with band energies, 2 runs (10 atoms, 200 k-points, spin-polarised): 12 s (bands at 24 k-points) and 15 s (bands at 88 k-points) on 16 vCPUs (AMD EPYC).", "PBEsol+U single point with band energies (10 atoms, 200 k-points, bands at 15 k-points, spin-polarised): 21 s on 4 vCPUs (Intel Xeon).", "PBEsol+U DFPT permittivity and Born charges with their ground state (10 atoms, 120 k-points, further k-points of its own for the field's response, spin-polarised): 96 s on 16 vCPUs (AMD EPYC).", "phonopy, phonon spectrum and thermal properties from given force constants (5 atoms): 3 s on 4 vCPUs (AMD EPYC).", "phonopy, phonon density of states from given force constants (5 atoms): 2 s on 4 vCPUs (AMD EPYC).", "phonopy, phonon dispersion from given force constants (5 atoms): 2 s on 4 vCPUs (AMD EPYC).", "Together these used 6.7 vCPU-hours."]}}